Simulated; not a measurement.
{"formula": "CaCdSn", "space_group": "P-62m", "property": "optical response and colour of a metal", "method": {"name": "r²SCAN", "program": "dft", "known_error": "In our tests on 21 metals, its reflectance near 633 nm missed the measured one by 4 percentage points in the median, but by 19 to 28 in copper, TiN and AuAl₂, and in an earlier test by 38 in VN."}, "notes": ["The spectrum is that of independent particles, without local fields or spin–orbit coupling. The free electrons' damping isn't calculated, but taken as 0.1 eV. The transitions between bands are smeared by 0.1 eV, and their lifetimes, which would smooth peaks and dips, are left out.", "A reflectance is a flat surface's at normal incidence, and the colour is that of its mirror reflection in daylight. They and ε are means over polarisations. The film is free-standing and has that mean ε, and the sunlight is AM1.5G. The sphere is far smaller than the wavelength, and a value for a range is a mean over photon energy. The dip is the lowest clear local minimum from 390 to 750 nm, and its place is only rough.", "The remaining notes are on the crystal's structure and ground state.", "A real form can lie above another if it is made at high pressure or temperature. DFT can also misrank two forms, as r²SCAN puts rutile above anatase, and hcp Co above bcc."], "caution": "Some of these results are doubtful; see the notes after them.", "structure": {"cell": {"a": 7.664, "c": 4.686}, "sites": [["Ca", "3f", 0.4251, 0, 0], ["Cd", "3g", 0.7478, 0, 0.5], ["Sn", "1a", 0, 0, 0], ["Sn", "2d", "1/3", "2/3", 0.5]], "relaxed_in": "r²SCAN", "starting_structure": "a calculated one from the Materials Project"}, "values": {"unscreened_plasma_energy_of_free_electrons_eV": null, "polarisation_of_plasmon_and_onset": "none, as they are those of the mean ε", "lowest_plasmon_eV": null, "interband_onset_eV": null, "reflectance_percent": {"450 nm": 58, "550 nm": 61, "633 nm": 63, "650 nm": 63}, "permittivity_at_633_nm": {"ε1": -1.1, "ε2": 37}, "dip_in_reflectance": {"wavelength_nm": 420, "reflectance_percent": 55}, "interband_ε2": {"0.5 eV": 4.6, "0.75 eV": 5.4, "1 eV": 8.2, "1.25 eV": 16, "1.5 eV": 37, "2 eV": 35, "3 eV": 16, "5 eV": 4.3}, "plasmonic_quality_−ε1/ε2_at_633_nm": 0.03, "colour_CIELAB": {"L*": 82, "a*": 1, "b*": 3, "C*": 3}, "sunlight_absorbed_by_an_opaque_piece_percent": 43, "daylight_through_a_10_nm_film_percent": 15, "width_of_hyperbolic_range_eV": 0.0, "absorption_of_a_small_sphere_in_water_um2_per_um3": {"400 to 700 nm": 12, "700 to 1350 nm": 1.6}, "mean_interband_ε2_from_800_to_2500_nm": 13}, "ground_state": {"method": "r²SCAN", "program": "dft", "energy_above_hull_meV_per_atom": 14, "magnetic_order": "none"}, "notes_on_the_results": {"notes": ["In this method it is a semimetal, whose few free carriers depend on how the Fermi level is smeared. Their plasma energy comes out about 1.3 eV (1.4 across c and 1.3 along c), which is too rough to count as a value, and the plasmon gets none either.", "Up to 8 eV, the mean ε₂ of the transitions between bands has a local peak of 49 at 1.7 eV. It is already over 1 at 0.3 eV, the lowest energy that is looked at, so no onset is given.", "At 633 nm, by axis, ε is 0.68 + 34i across c and −4.7 + 45i along c. Depending on the polarisation, it reflects 61% across c and 67% along c, a contrast of 6 points.", "The absorption of a small sphere of it in water has no strong, clear peak between 0.5 and 5 eV, but rises to 132 μm² per μm³ by 5 eV. The sphere's plasmon needs ε₁ near −3.5 and a small ε₂.", "From 2.85 eV to 3.29 eV, ε₁ is negative for one polarisation and positive for another, and that is the widest of several such stretches. But to count as hyperbolic it has to be larger in size than ε₂ in both, and no such range is 0.05 eV wide. Within that stretch it comes nearest at 3.00 eV, where ε is −10 + 18i across c and 4.2 + 11i along c.", "The remaining notes are on the crystal's structure and ground state.", "The crystal lies 14 meV per atom above another structure of this formula, one built by analogy with a form of CaHgSn, in space group P6_3mc."]}, "run_times": {"this_property": ["r²SCAN single point with independent-particle optics (9 atoms, 324 k-points, 81 empty bands): 42 min on 4 vCPUs (AMD EPYC)."]}}